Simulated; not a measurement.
{"material": "amorphous SiO₂/largely crystalline HfO₂ with an oxide layer of 75% Li and 25% Eu", "family": "dipole layers between amorphous silica and largely crystalline hafnia", "design": {"dopant": "Li", "codopant": "Eu", "share": 25}, "added_cations_1e14_per_cm2": {"Eu": 1.81, "Li": 5.44}, "method": "Learned potentials made this structure. NEP89 quenched the two films, and PET-MAD relaxed them, and then, with every mass set to 25 u, melted the middle of the stack at 5000 K, held it at 3200 K for 4.5 ps, cooled it to 1400 K in 9 ps and then to 100 K, and relaxed it. r²SCAN in VASP at 420 eV (PAW, Γ point, dipole correction) then relaxed it for up to 12 steps, towards 0.12 eV/Å. Atoms tagged 0 stayed where the potentials put them, and those tagged 2 moved as one body. A threshold shift is the vacuum step of a blank, which is the same stack with a layer of HfO₂, less this stack's. The learned potential is poor for open 4f shells, so it melted Y in place of Eu, and only the DFT relaxation tells the two apart. There Eu is trivalent, with its 4f electrons held in the core, so their levels are left out of the gap. Our DFT code has no PAW file of Eu, Gd or Yb with 4f in the core, so VASP calculated these cells. The undoped ones are our DFT code's.", "check_against_measurements": "This method missed its check: for six elements, differences between mean shifts were 0.32 V off, where 0.25 was allowed and predicting no change gives 0.44. That supports a large change's direction, and not its size. The other quantities are unchecked. No measured shift was compared for Eu. No measured shift was compared for Li.", "limits": "There is no silicon channel, gate metal or fixed charge, and the layer was put at the interface by hand. The potentials have no explicit long-range electrostatics. PET-MAD's energies favour large dipoles more than r²SCAN's do, so it probably exaggerates differences between layers. The slab's free faces can set its gap. The melt's height is fixed by an assumed volume for each oxide, which the added thickness mostly repeats.", "note": "This is one small glass. Its step scatters from glass to glass by 0.6 to 1.2 V, depending on the layer, so only the mean of many is a prediction. A state's shares are of its weight inside VASP's PAW spheres, and another division would give other shares.", "zero_of_the_shifts": "The blank only adds HfO₂ to HfO₂, which should shift nothing, yet its vacuum step lies 0.26 ± 0.05 V from that of the stack with no layer, for an unknown cause. So the zero of these shifts is unsure by about that much, and those from the blank were mostly more negative than the measured ones.", "threshold_shift_of_all_cells_V": {"mean": -0.708, "standard_error": 0.075, "cells": 128, "mean_from_the_stack_with_no_layer": -0.443}, "r2SCAN": {"vacuum_step_hafnia_less_silica_eV": -1.016, "slab_gap_eV": 4.333, "highest_filled_state_shares": {"O": 0.94, "Si": 0.0, "Hf": 0.06, "Li": 0.0, "Eu": 0.0}, "lowest_empty_state_shares": {"O": 0.19, "Si": 0.0, "Hf": 0.67, "Li": 0.01, "Eu": 0.13}, "threshold_shift_V": -0.592, "largest_force_left_eV_per_angstrom": 0.108, "dopants": {"Eu": {"effective_coordination_number": 5.77, "oxygen_bond_angstrom": 2.321, "share_of_its_oxygens_on_Si": 0.33, "share_of_its_oxygens_on_Hf": 1.0}, "Li": {"effective_coordination_number": 3.1, "oxygen_bond_angstrom": 1.959, "share_of_its_oxygens_on_Si": 0.4, "share_of_its_oxygens_on_Hf": 0.67}}, "Si_O_Si_bridges": 42, "oxygens_on_one_Si": 12, "O_O_bonds": 0}, "structure_from_the_learned_potentials": {"cell_angstrom": [10.5, 10.5, 28.0], "elements": "O O O Si O Si O Si O O O Si Si O Si O Si O O Si O O O Si Si O O O Si Si O Si O Si O Si O Si O Si O O Si O Si O O O O Si O O O O O O O O O O Si O Si O Si O O O O O Si O Hf Hf O Hf O O O O O O Hf O Hf Hf O Hf O Hf O O O O O Hf Hf Hf O O Hf O Hf O O O O Hf Hf O O O Hf O O O Hf O O Hf O O O Hf O O O O O O Hf O Hf O O O Hf O O Hf O O Hf O Li Li O Li Li O Li O Eu Li O Eu O O", "tags": "11101001101000111110100100000011100101010110010010110101001111001000111022211212212212111122111211121212112121212212112221222121211121221212122111111111111111", "positions_angstrom": [[2.565, 5.638, 9.887], [4.868, 2.801, 12.952], [4.696, 0.348, 9.924], [3.048, 6.274, 8.524], [5.865, 5.904, 9.929], [3.704, 4.766, 6.058], [3.866, 1.414, 7.569], [3.428, 0.214, 10.939], [6.606, 7.573, 15.334], [5.513, 8.206, 5.444], [7.779, 6.858, 11.435], [8.765, 9.824, 6.376], [5.03, 0.634, 8.386], [2.208, 0.648, 5.62], [4.155, 8.234, 12.712], [7.524, 2.672, 13.561], [5.653, 7.272, 9.059], [7.934, 9.542, 11.799], [8.833, 1.766, 9.791], [8.962, 6.721, 6.568], [5.38, 9.803, 15.446], [8.94, 5.704, 7.847], [10.147, 10.12, 5.532], [2.461, 5.866, 11.477], [7.987, 1.631, 8.363], [7.657, 6.452, 5.597], [0.04, 3.918, 9.005], [5.44, 9.821, 7.494], [5.764, 9.775, 5.887], [8.961, 4.293, 8.644], [3.726, 9.735, 12.204], [6.968, 8.295, 11.435], [0.844, 1.393, 9.332], [3.611, 1.467, 5.968], [2.461, 5.691, 5.456], [6.883, 9.158, 15.419], [8.666, 0.412, 7.566], [6.204, 3.605, 13.353], [1.766, 6.825, 7.702], [0.95, 10.238, 9.221], [6.324, 6.992, 7.641], [8.193, 4.588, 10.066], [3.287, 2.91, 12.543], [6.371, 1.542, 8.436], [6.106, 6.777, 6.036], [9.92, 8.536, 13.173], [8.414, 3.063, 7.714], [5.112, 5.533, 5.632], [10.301, 9.478, 9.994], [1.471, 6.856, 6.093], [6.359, 8.459, 9.922], [7.908, 9.83, 14.401], [4.819, 0.511, 5.292], [2.384, 2.572, 13.838], [8.879, 8.308, 6.973], [3.52, 7.063, 11.798], [3.632, 4.993, 7.679], [3.628, 3.132, 5.646], [0.974, 6.318, 11.829], [10.445, 3.038, 11.475], [8.971, 9.813, 13.153], [5.78, 8.18, 12.515], [1.202, 9.896, 6.038], [1.726, 8.403, 5.559], [7.085, 5.465, 10.897], [1.096, 9.805, 7.643], [4.09, 7.516, 8.722], [7.354, 10.024, 5.56], [6.508, 4.636, 12.126], [2.328, 9.954, 10.043], [10.388, 2.514, 9.953], [10.402, 6.494, 5.826], [4.152, 9.283, 22.274], [9.409, 9.278, 22.286], [5.299, 0.53, 22.708], [2.95, 9.351, 18.528], [2.397, 8.397, 16.764], [0.373, 2.278, 20.89], [3.049, 1.717, 11.441], [5.624, 5.782, 20.889], [5.295, 4.033, 22.703], [7.076, 7.546, 19.016], [4.148, 5.78, 22.274], [8.155, 2.278, 20.703], [9.496, 2.936, 13.342], [1.49, 0.53, 21.172], [6.938, 4.102, 19.125], [0.544, 7.428, 17.331], [1.583, 2.579, 16.868], [8.157, 5.779, 18.56], [0.376, 9.28, 20.891], [8.15, 5.782, 20.702], [3.375, 0.569, 17.435], [9.428, 1.604, 17.422], [9.254, 4.967, 13.247], [1.485, 7.529, 21.168], [5.504, 4.105, 16.789], [2.793, 1.702, 15.566], [4.362, 6.032, 16.89], [2.859, 0.535, 22.647], [0.58, 0.586, 17.248], [0.052, 7.525, 22.701], [2.978, 5.437, 18.535], [5.294, 7.531, 22.705], [1.587, 4.118, 19.033], [7.167, 0.529, 19.041], [8.113, 0.531, 22.665], [4.346, 7.884, 16.114], [4.149, 2.28, 22.276], [1.397, 0.295, 15.516], [2.898, 5.777, 20.685], [4.751, 8.877, 17.934], [1.486, 4.028, 21.169], [2.904, 9.291, 20.686], [6.877, 2.466, 17.04], [5.63, 9.283, 20.894], [8.076, 2.438, 18.639], [9.402, 4.106, 18.394], [2.855, 4.032, 22.642], [9.407, 2.276, 22.286], [0.37, 5.777, 20.886], [9.57, 7.319, 18.743], [8.11, 7.531, 22.659], [6.74, 4.031, 21.185], [0.052, 4.027, 22.704], [6.081, 4.506, 14.706], [2.902, 2.278, 20.685], [1.622, 5.65, 16.984], [2.856, 7.532, 22.637], [9.533, 0.821, 13.033], [8.33, 9.058, 18.608], [7.162, 5.332, 16.9], [9.404, 5.776, 22.285], [4.196, 3.898, 18.313], [8.109, 4.029, 22.659], [8.159, 9.288, 20.704], [0.256, 4.128, 16.949], [0.056, 0.527, 22.706], [9.819, 3.31, 15.312], [6.744, 0.532, 21.189], [1.852, 7.491, 19.01], [5.629, 2.28, 20.895], [6.739, 7.531, 21.186], [1.453, 0.308, 19.036], [8.925, 10.479, 10.532], [8.32, 2.06, 15.804], [9.72, 6.098, 16.396], [10.362, 6.722, 13.202], [2.82, 2.517, 18.739], [2.941, 4.422, 12.086], [0.318, 8.287, 11.393], [7.418, 9.593, 16.903], [7.969, 5.813, 14.941], [10.155, 5.017, 11.455], [3.763, 7.916, 14.227], [5.555, 0.592, 17.25], [10.11, 9.307, 17.392], [4.613, 2.433, 15.972]]}, "structure_after_r2SCAN": {"cell_angstrom": [10.5, 10.5, 28.0], "elements": "O O O Si O Si O Si O O O Si Si O Si O Si O O Si O O O Si Si O O O Si Si O Si O Si O Si O Si O Si O O Si O Si O O O O Si O O O O O O O O O O Si O Si O Si O O O O O Si O Hf Hf O Hf O O O O O O Hf O Hf Hf O Hf O Hf O O O O O Hf Hf Hf O O Hf O Hf O O O O Hf Hf O O O Hf O O O Hf O O Hf O O O Hf O O O O O O Hf O Hf O O O Hf O O Hf O O Hf O Li Li O Li Li O Li O Eu Li O Eu O O", "tags": "11101001101000111110100100000011100101010110010010110101001111001000111022211212212212111122111211121212112121212212112221222121211121221212122111111111111111", "positions_angstrom": [[2.565, 5.603, 9.871], [4.865, 2.608, 12.844], [4.692, 0.31, 9.919], [3.048, 6.274, 8.524], [5.856, 5.843, 9.911], [3.704, 4.766, 6.058], [3.866, 1.414, 7.569], [3.416, 0.107, 10.916], [6.563, 7.305, 15.247], [5.513, 8.206, 5.444], [7.738, 6.758, 11.482], [8.765, 9.824, 6.376], [5.03, 0.634, 8.386], [2.208, 0.648, 5.62], [4.158, 8.127, 12.707], [7.541, 2.511, 13.424], [5.649, 7.23, 9.063], [7.959, 9.428, 11.812], [8.844, 1.76, 9.786], [8.962, 6.721, 6.568], [5.387, 9.541, 15.4], [8.94, 5.704, 7.847], [10.147, 10.12, 5.532], [2.508, 5.76, 11.469], [7.987, 1.631, 8.363], [7.657, 6.452, 5.597], [0.04, 3.918, 9.005], [5.44, 9.821, 7.494], [5.764, 9.775, 5.887], [8.961, 4.293, 8.644], [3.706, 9.611, 12.171], [6.963, 8.212, 11.454], [0.852, 1.356, 9.28], [3.611, 1.467, 5.968], [2.461, 5.691, 5.456], [6.879, 8.883, 15.372], [8.666, 0.412, 7.566], [6.193, 3.406, 13.273], [1.766, 6.825, 7.702], [0.938, 10.197, 9.216], [6.324, 6.992, 7.641], [8.189, 4.548, 10.065], [3.269, 2.773, 12.512], [6.371, 1.542, 8.436], [6.106, 6.777, 6.036], [9.94, 8.358, 13.157], [8.414, 3.063, 7.714], [5.112, 5.533, 5.632], [10.29, 9.449, 10.005], [1.471, 6.856, 6.093], [6.363, 8.393, 9.944], [7.939, 9.61, 14.418], [4.819, 0.511, 5.292], [2.404, 2.447, 13.837], [8.879, 8.308, 6.973], [3.604, 6.923, 11.783], [3.632, 4.993, 7.679], [3.628, 3.132, 5.646], [1.03, 6.217, 11.861], [10.514, 2.918, 11.458], [8.992, 9.634, 13.16], [5.785, 8.138, 12.546], [1.202, 9.896, 6.038], [1.726, 8.403, 5.559], [7.057, 5.382, 10.898], [1.096, 9.805, 7.643], [4.09, 7.516, 8.722], [7.354, 10.024, 5.56], [6.479, 4.521, 12.109], [2.328, 9.871, 9.995], [10.415, 2.481, 9.915], [10.402, 6.494, 5.826], [4.174, 8.931, 22.206], [9.431, 8.926, 22.218], [5.321, 0.178, 22.64], [2.906, 9.004, 18.477], [2.371, 8.074, 16.713], [0.395, 1.926, 20.822], [2.974, 1.585, 11.428], [5.646, 5.43, 20.821], [5.317, 3.681, 22.636], [7.084, 7.206, 18.971], [4.17, 5.428, 22.206], [8.177, 1.926, 20.635], [9.517, 2.744, 13.283], [1.512, 0.178, 21.104], [6.964, 3.75, 19.076], [0.542, 7.094, 17.274], [1.572, 2.272, 16.802], [8.139, 5.437, 18.53], [0.398, 8.928, 20.823], [8.172, 5.43, 20.635], [3.277, 0.229, 17.325], [9.472, 1.261, 17.378], [9.322, 4.756, 13.186], [1.507, 7.177, 21.1], [5.512, 3.8, 16.732], [2.777, 1.424, 15.496], [4.354, 5.736, 16.821], [2.881, 0.183, 22.579], [0.622, 0.248, 17.168], [0.074, 7.173, 22.634], [2.986, 5.108, 18.476], [5.317, 7.179, 22.637], [1.601, 3.791, 18.973], [7.208, 0.198, 18.991], [8.135, 0.179, 22.597], [4.335, 7.593, 16.07], [4.172, 1.928, 22.208], [1.37, 0.042, 15.392], [2.92, 5.425, 20.617], [4.704, 8.564, 17.872], [1.508, 3.676, 21.101], [2.926, 8.939, 20.618], [6.914, 2.18, 16.978], [5.652, 8.931, 20.827], [8.114, 2.106, 18.57], [9.398, 3.789, 18.298], [2.877, 3.68, 22.574], [9.429, 1.924, 22.218], [0.392, 5.425, 20.818], [9.561, 6.955, 18.654], [8.132, 7.179, 22.592], [6.762, 3.679, 21.117], [0.074, 3.675, 22.636], [6.033, 4.222, 14.673], [2.924, 1.926, 20.618], [1.633, 5.327, 16.947], [2.878, 7.18, 22.569], [9.545, 0.645, 13.006], [8.345, 8.713, 18.555], [7.156, 5.035, 16.866], [9.426, 5.424, 22.217], [4.211, 3.585, 18.25], [8.131, 3.678, 22.591], [8.181, 8.936, 20.636], [0.271, 3.824, 16.886], [0.078, 0.175, 22.638], [9.814, 3.031, 15.25], [6.766, 0.18, 21.121], [1.854, 7.152, 18.959], [5.651, 1.928, 20.828], [6.762, 7.179, 21.118], [1.456, -0.032, 18.988], [8.979, 10.513, 10.662], [8.375, 1.723, 15.748], [9.776, 5.802, 16.27], [10.465, 6.568, 13.284], [2.803, 2.199, 18.664], [2.96, 4.29, 12.04], [0.298, 8.151, 11.371], [7.414, 9.222, 16.878], [7.968, 5.545, 14.869], [10.227, 4.894, 11.483], [3.727, 7.769, 14.203], [5.524, 0.307, 17.236], [10.136, 8.982, 17.375], [4.592, 2.139, 15.938]]}, "run_times": ["melt and quench of 2 cells with the learned potential PET-MAD, 64 runs (158 atoms): 2,385 to 8,023 s each on 4 vCPUs (AMD EPYC, Intel Xeon).", "r²SCAN relaxation in VASP, 128 runs (158 atoms): 841 to 3,343 s each on 16 vCPUs (AMD EPYC, Intel Xeon).", "HSE06 single point in VASP, 4 runs (158 atoms): 1,158 to 1,667 s each on 16 vCPUs (AMD EPYC, Intel Xeon)."]}